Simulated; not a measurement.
{"formula": "Na2MnNpCl8", "space_group": "P2/m", "property": "band gap", "method": {"name": "HSE06, without phonons or spin–orbit coupling", "program": "dft", "known_error": "We have no test on such magnets, and in our tests on four magnetic dioxides of actinides HSE06 missed the measured gap by 0.3 eV on average."}, "notes": ["The least direct gap is taken within one spin.", "HSE06's band edges were sought on its k-mesh, at points where the ground state's bands lie at or near their edges, and where its own levels pointed to a narrower gap. So a place that symmetry doesn't fix is usually taken from those bands, and is only rough.", "Spin–orbit coupling, which is left out, splits a partly filled f shell, and may change this gap markedly.", "Coordinates of k are in the reciprocal axes of the conventional cell.", "The remaining notes are on the crystal's structure and ground state.", "A partly filled 5f shell has several states in r²SCAN, and a calculation can end in one that is up to 0.1 eV per atom above the lowest, with another gap and another ranking of the magnetic orders.", "The ground state's moments on neptunium are the spins alone, without the orbital moments that spin–orbit coupling brings. The real moments on neptunium, and their order, may be quite different, or they may vanish.", "r²SCAN puts the filled 5f levels of neptunium too high and the empty ones too low, so the real gap may be much wider than r²SCAN's, as it was by 1.5 to 2 eV in our tests of three dioxides.", "r²SCAN+U+rVV10 can choose the wrong magnetic order, or give one to a crystal that really has none."], "caution": "The crystal's structure or ground state is in some doubt; see the notes after the results.", "structure": {"cell": {"a": 6.079, "b": 7.965, "c": 6.397, "beta": 93.34}, "sites": [["Na", "2i", 0, 0.2325, 0], ["Mn", "1g", 0.5, 0, 0.5], ["Np", "1h", 0.5, 0.5, 0.5], ["Cl", "2m", 0.2591, 0, 0.1916], ["Cl", "2n", 0.245, 0.5, 0.1618], ["Cl", "4o", 0.2689, 0.2544, 0.6526]], "relaxed_in": "r²SCAN+U+rVV10 (U = 1.7 eV on Mn)", "starting_structure": "a calculated one from the Alexandria database"}, "values": {"band_gap_eV": 2.4, "gap_type": "indirect", "valence_top_at": "zone-boundary point k = (0.5, 0.5, 0)", "conduction_bottom_at": "zone-boundary point k = (0, 0.5, 0)", "least_direct_gap_eV": 2.43, "least_direct_gap_at": "near k = (0.3, 0.5, 0.21)", "band_gap_with_spin_orbit_eV": null, "sizes_of_the_largest_moments_within_atomic_spheres_μB": {"Mn": 4.41, "Np": 2.87}}, "ground_state": {"method": "r²SCAN+U+rVV10", "program": "dft", "energy_above_hull_meV_per_atom": 34, "band_gap_eV": 1.23, "band_gap_with_spin_orbit_eV": 1.24, "magnetic_order": "ferromagnetic", "kind_of_order_is_decided_in_this_method": false}, "notes_on_the_results": {"notes": ["Both edges belong to the majority spin.", "HSE06 with spin–orbit coupling isn't set up here for magnets. The change that the coupling makes in r²SCAN+U+rVV10 would leave a gap of 2.41 eV, but what it does to this partly filled shell there needn't hold in HSE06.", "The remaining notes are on the crystal's structure and ground state.", "The magnetic order is undecided, since the lowest states are too close to rank with confidence.", "The gap depends on the order: in r²SCAN+U+rVV10 and on the same k-points, another state, with opposed spins and no net moment, has a gap that is 0.23 eV wider."]}, "run_times": {"this_property": ["HSE06 single point with band energies, 2 runs (12 atoms, 24 k-points, bands at 6 k-points, spin-polarised): 2.5 to 4.3 min each on 16 vCPUs.", "PBEsol+U single point, 2 runs (12 atoms, 8 k-points, spin-polarised): 11 s to 1.8 min each on 4 vCPUs (Intel Xeon).", "PBEsol+U search for the lowest filling of the orbitals (12 atoms, 8 k-points, spin-polarised, light settings): 2.4 min on 4 vCPUs (Intel Xeon).", "Together these used 2.1 vCPU-hours."]}}